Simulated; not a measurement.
{"material": "amorphous SiO₂/largely crystalline HfO₂ with an oxide layer of 75% Th and 25% Mo", "family": "dipole layers between amorphous silica and largely crystalline hafnia", "design": {"dopant": "Mo", "codopant": "Th", "share": 75}, "added_cations_1e14_per_cm2": {"Mo": 1.81, "Th": 5.44}, "method": "Learned potentials made this structure. NEP89 quenched the two films, and PET-MAD relaxed them, and then, with every mass set to 25 u, melted the middle of the stack at 5000 K, held it at 3200 K for 4.5 ps, cooled it to 1400 K in 9 ps and then to 100 K, and relaxed it. r²SCAN at 500 eV (PAW, Γ point, dipole correction) then relaxed it for up to 12 steps, towards 0.12 eV/Å. Atoms tagged 0 stayed where the potentials put them, and those tagged 2 moved as one body. The undoped stacks' and crystalline oxides' values were calculated beforehand in the DFT code, with the same PAW files. A threshold shift is the vacuum step of a blank, which is the same stack with a layer of HfO₂, less this stack's.", "check_against_measurements": "This method missed its check: for six elements, differences between mean shifts were 0.32 V off, where 0.25 was allowed and predicting no change gives 0.44. That supports a large change's direction, and not its size. The other quantities are unchecked. No measured shift was compared for Mo. No measured shift was compared for Th.", "limits": "There is no silicon channel, gate metal or fixed charge, and the layer was put at the interface by hand. The potentials have no explicit long-range electrostatics. PET-MAD's energies favour large dipoles more than r²SCAN's do, so it probably exaggerates differences between layers. The slab's free faces can set its gap. The melt's height is fixed by an assumed volume for each oxide, which the added thickness mostly repeats.", "note": "This is one small glass. Its step scatters from glass to glass by 0.6 to 1.2 V, depending on the layer, so only the mean of many is a prediction. A state's shares are as the DFT code divides it among the atoms, and another division would give other shares.", "zero_of_the_shifts": "The blank only adds HfO₂ to HfO₂, which should shift nothing, yet its vacuum step lies 0.26 ± 0.05 V from that of the stack with no layer, for an unknown cause. So the zero of these shifts is unsure by about that much, and those from the blank were mostly more negative than the measured ones.", "threshold_shift_of_all_cells_V": {"mean": -0.302, "standard_error": 0.068, "cells": 125, "mean_from_the_stack_with_no_layer": -0.033}, "r2SCAN": {"vacuum_step_hafnia_less_silica_eV": -1.259, "slab_gap_eV": 2.804, "highest_filled_state_shares": {"O": 0.93, "Si": 0.0, "Hf": 0.02, "Th": 0.04, "Mo": 0.0}, "lowest_empty_state_shares": {"O": 0.37, "Si": 0.01, "Hf": 0.01, "Th": 0.03, "Mo": 0.58}, "threshold_shift_V": 0.088, "largest_force_left_eV_per_angstrom": 0.098, "dopants": {"Mo": {"effective_coordination_number": 4.32, "oxygen_bond_angstrom": 1.802, "share_of_its_oxygens_on_Si": 0.11, "share_of_its_oxygens_on_Hf": 0.33}, "Th": {"effective_coordination_number": 5.57, "oxygen_bond_angstrom": 2.326, "share_of_its_oxygens_on_Si": 0.35, "share_of_its_oxygens_on_Hf": 0.35}}, "Si_O_Si_bridges": 43, "oxygens_on_one_Si": 10, "O_O_bonds": 0}, "structure_from_the_learned_potentials": {"cell_angstrom": [10.5, 10.5, 30.0], "elements": "O O O O O Si Si O O O O O O O Si O O Si O O O Si Si Si Si O O Si O O O Si O Si O O O O O O O Si O O O Si O Si O O Si Si O O Si O Si O O Si Si O O O Si O Si O O Si O Si Hf Hf Hf Hf Hf O O O O Hf O O Hf O Hf Hf Hf O O O O Hf O Hf O O O O O O O O O O O O O O O Hf Hf O Hf O Hf O O O Hf O Hf O O O O Hf O Hf O Hf Hf Hf O O O O O O O O O Hf O O O O O Th Th Mo Th O O Th O Mo O O O O O O O Th Th O O O", "tags": "11101111001111100001111010001011000001101101100001000001001011000110000121212121212221212211122211122221221121121221221211112211111121221221221111111111111111111111111111", "positions_angstrom": [[2.773, 8.6, 13.311], [2.244, 8.122, 10.714], [2.258, 4.71, 10.198], [6.349, 4.383, 5.874], [6.775, 8.954, 9.368], [2.237, 7.527, 12.206], [3.403, 4.913, 11.371], [4.82, 4.983, 10.656], [3.03, 7.819, 6.226], [0.044, 4.913, 8.604], [10.441, 0.443, 9.924], [3.664, 5.003, 15.719], [1.109, 0.06, 15.22], [7.327, 5.374, 11.538], [3.869, 0.7, 11.165], [4.617, 9.996, 6.395], [5.6, 1.878, 5.88], [1.66, 4.864, 8.661], [2.139, 3.711, 7.628], [3.39, 6.369, 12.161], [7.198, 8.657, 11.92], [7.683, 5.622, 13.1], [2.494, 9.132, 9.503], [7.954, 4.515, 6.138], [6.378, 5.015, 10.263], [3.749, 8.804, 8.575], [10.024, 2.492, 7.56], [2.183, 3.877, 6.008], [6.6, 3.441, 9.813], [4.959, 3.397, 7.954], [4.819, 10.078, 11.797], [10.303, 7.446, 13.634], [3.728, 3.622, 5.578], [8.817, 10.15, 6.274], [9.662, 0.844, 5.543], [1.021, 2.878, 5.412], [1.15, 9.013, 8.573], [1.17, 4.848, 18.731], [6.535, 6.263, 9.24], [2.187, 6.271, 8.066], [3.387, 3.835, 12.57], [3.057, 2.56, 13.531], [5.723, 0.973, 8.353], [9.258, 8.693, 10.094], [2.744, 0.088, 10.158], [6.803, 7.678, 8.425], [1.872, 5.429, 5.599], [10.202, 9.527, 9.057], [5.679, 7.827, 7.256], [2.965, 1.289, 12.426], [5.149, 3.364, 6.326], [10.038, 2.383, 5.932], [9.385, 9.998, 7.776], [8.171, 4.303, 7.754], [5.798, 0.552, 6.771], [4.106, 2.208, 14.718], [9.48, 3.697, 8.502], [8.848, 3.365, 5.392], [9.644, 1.717, 12.081], [4.233, 8.568, 7.061], [7.792, 9.326, 10.588], [9.193, 2.891, 9.868], [7.244, 10.468, 6.391], [8.555, 5.945, 5.622], [9.135, 7.288, 6.341], [4.547, 1.966, 10.392], [5.495, 2.414, 9.146], [8.223, 7.359, 7.7], [0.26, 7.228, 6.519], [1.817, 6.752, 6.554], [8.934, 8.699, 5.54], [9.266, 1.416, 10.56], [0.889, 1.49, 24.172], [5.113, 5.036, 20.353], [3.484, 3.24, 23.087], [10.195, 8.386, 20.456], [8.732, 6.74, 23.064], [7.88, 4.213, 16.364], [2.367, 4.989, 22.791], [6.223, 3.17, 20.065], [7.612, 4.991, 22.779], [2.432, 3.218, 19.329], [4.854, 3.244, 24.56], [7.296, 10.235, 24.597], [6.148, 1.489, 24.183], [9.39, 10.263, 20.875], [3.484, 6.742, 23.084], [7.423, 3.41, 18.376], [8.73, 10.24, 23.063], [2.041, 3.238, 24.608], [3.898, 8.457, 18.901], [8.881, 6.676, 20.927], [6.239, 6.946, 20.369], [6.149, 4.99, 24.18], [10.099, 3.24, 24.539], [0.893, 4.988, 24.174], [8.683, 9.965, 16.64], [5.863, 2.791, 17.262], [3.779, 3.265, 20.944], [4.894, 1.496, 22.602], [4.894, 8.49, 22.6], [7.298, 6.74, 24.595], [2.039, 6.741, 24.6], [10.386, 4.675, 14.625], [7.613, 8.49, 22.776], [10.141, 1.494, 22.582], [4.585, 7.748, 15.354], [1.169, 1.267, 19.15], [10.142, 8.494, 22.584], [9.311, 1.794, 14.872], [6.185, 10.265, 20.273], [6.15, 8.488, 24.179], [7.802, 6.715, 19.093], [7.297, 3.241, 24.597], [0.893, 8.491, 24.171], [3.766, 6.733, 20.952], [3.482, 10.243, 23.083], [4.853, 10.243, 24.555], [6.288, 5.276, 18.455], [2.038, 10.241, 24.604], [2.652, 10.197, 18.895], [6.027, 0.047, 17.165], [5.149, 1.441, 20.532], [0.874, 6.56, 20.614], [10.1, 6.741, 24.538], [4.853, 6.742, 24.56], [3.668, 10.295, 20.921], [5.068, 8.628, 20.523], [6.883, 7.68, 17.245], [2.42, 6.814, 19.356], [3.64, 5.008, 19.045], [10.234, 4.894, 20.41], [8.73, 3.241, 23.064], [9.996, 1.655, 20.421], [2.366, 1.493, 22.789], [10.141, 4.989, 22.586], [6.73, 9.381, 14.719], [2.368, 8.494, 22.79], [4.892, 4.995, 22.601], [0.922, 3.227, 20.678], [10.097, 10.246, 24.537], [7.612, 1.49, 22.785], [2.198, 6.909, 17.327], [4.208, 1.84, 16.709], [6.365, 6.238, 13.883], [8.819, 4.977, 18.897], [7.994, 4.157, 13.753], [8.896, 6.642, 13.424], [3.872, 1.54, 18.961], [5.529, 5.833, 16.105], [10.481, 0.936, 16.977], [7.048, 9.368, 16.46], [2.326, 8.657, 15.814], [0.823, 6.839, 12.497], [1.553, 2.56, 14.079], [5.356, 8.366, 13.143], [3.424, 10.481, 16.927], [9.14, 3.569, 15.169], [2.551, 2.917, 17.232], [7.925, 0.468, 10.545], [10.176, 9.037, 13.326], [9.133, 8.14, 18.817], [0.604, 7.229, 15.062], [8.867, 1.905, 18.664], [10.293, 3.286, 16.69], [0.599, 0.577, 13.177], [1.522, 4.926, 16.348], [8.906, 3.271, 20.981], [1.568, 8.767, 19.901], [1.139, 9.639, 17.591]]}, "structure_after_r2SCAN": {"cell_angstrom": [10.5, 10.5, 30.0], "elements": "O O O O O Si Si O O O O O O O Si O O Si O O O Si Si Si Si O O Si O O O Si O Si O O O O O O O Si O O O Si O Si O O Si Si O O Si O Si O O Si Si O O O Si O Si O O Si O Si Hf Hf Hf Hf Hf O O O O Hf O O Hf O Hf Hf Hf O O O O Hf O Hf O O O O O O O O O O O O O O O Hf Hf O Hf O Hf O O O Hf O Hf O O O O Hf O Hf O Hf Hf Hf O O O O O O O O O Hf O O O O O Th Th Mo Th O O Th O Mo O O O O O O O Th Th O O O", "tags": "11101111001111100001111010001011000001101101100001000001001011000110000121212121212221212211122211122221221121121221221211112211111121221221221111111111111111111111111111", "positions_angstrom": [[2.665, 8.618, 13.229], [2.276, 8.091, 10.666], [2.248, 4.694, 10.189], [6.349, 4.383, 5.874], [6.778, 8.966, 9.344], [2.179, 7.504, 12.152], [3.391, 4.907, 11.355], [4.803, 5.021, 10.639], [3.03, 7.819, 6.226], [0.044, 4.913, 8.604], [10.426, 0.44, 9.946], [3.596, 4.966, 15.514], [1.024, 0.019, 15.058], [7.326, 5.418, 11.456], [3.842, 0.71, 11.118], [4.617, 9.996, 6.395], [5.6, 1.878, 5.88], [1.66, 4.864, 8.661], [2.139, 3.711, 7.628], [3.327, 6.344, 12.167], [7.189, 8.618, 11.875], [7.625, 5.64, 13.025], [2.492, 9.135, 9.485], [7.954, 4.515, 6.138], [6.354, 5.019, 10.223], [3.749, 8.804, 8.575], [10.024, 2.492, 7.56], [2.183, 3.877, 6.008], [6.584, 3.437, 9.812], [4.959, 3.397, 7.954], [4.796, 10.081, 11.71], [10.233, 7.468, 13.508], [3.728, 3.622, 5.578], [8.817, 10.15, 6.274], [9.662, 0.844, 5.543], [1.021, 2.878, 5.412], [1.15, 9.013, 8.573], [1.106, 4.879, 18.576], [6.498, 6.261, 9.197], [2.187, 6.271, 8.066], [3.4, 3.817, 12.532], [3.052, 2.552, 13.489], [5.723, 0.973, 8.353], [9.257, 8.682, 10.078], [2.697, 0.1, 10.131], [6.803, 7.678, 8.425], [1.872, 5.429, 5.599], [10.202, 9.527, 9.057], [5.679, 7.827, 7.256], [2.945, 1.296, 12.374], [5.149, 3.364, 6.326], [10.038, 2.383, 5.932], [9.385, 9.998, 7.776], [8.171, 4.303, 7.754], [5.798, 0.552, 6.771], [4.142, 2.158, 14.615], [9.48, 3.697, 8.502], [8.848, 3.365, 5.392], [9.609, 1.758, 12.067], [4.233, 8.568, 7.061], [7.794, 9.316, 10.572], [9.164, 2.886, 9.849], [7.244, 10.468, 6.391], [8.555, 5.945, 5.622], [9.135, 7.288, 6.341], [4.51, 1.982, 10.361], [5.487, 2.412, 9.138], [8.223, 7.359, 7.7], [0.26, 7.228, 6.519], [1.817, 6.752, 6.554], [8.934, 8.699, 5.54], [9.236, 1.424, 10.556], [0.808, 1.548, 23.979], [5.042, 5.088, 20.157], [3.402, 3.298, 22.894], [10.118, 8.438, 20.269], [8.651, 6.798, 22.871], [7.798, 4.245, 16.234], [2.286, 5.047, 22.599], [6.154, 3.22, 19.906], [7.531, 5.049, 22.587], [2.348, 3.259, 19.163], [4.773, 3.302, 24.368], [7.215, 10.292, 24.404], [6.067, 1.546, 23.991], [9.305, 10.313, 20.692], [3.403, 6.8, 22.892], [7.391, 3.46, 18.222], [8.649, 10.298, 22.87], [1.96, 3.296, 24.416], [3.805, 8.494, 18.714], [8.795, 6.737, 20.741], [6.155, 7.018, 20.17], [6.068, 5.048, 23.988], [10.018, 3.298, 24.346], [0.812, 5.045, 23.981], [8.584, 10.027, 16.544], [5.792, 2.862, 17.149], [3.697, 3.321, 20.76], [4.812, 1.554, 22.409], [4.813, 8.548, 22.408], [7.216, 6.798, 24.402], [1.958, 6.798, 24.408], [10.317, 4.663, 14.46], [7.532, 8.547, 22.584], [10.06, 1.551, 22.39], [4.545, 7.786, 15.226], [1.094, 1.314, 18.995], [10.06, 8.552, 22.391], [9.234, 1.807, 14.778], [6.089, 10.314, 20.068], [6.069, 8.545, 23.986], [7.74, 6.776, 18.91], [7.216, 3.299, 24.404], [0.812, 8.549, 23.979], [3.682, 6.779, 20.763], [3.401, 10.301, 22.891], [4.772, 10.301, 24.363], [6.228, 5.32, 18.301], [1.957, 10.299, 24.412], [2.564, 10.243, 18.743], [5.9, 0.128, 16.976], [5.085, 1.5, 20.352], [0.789, 6.611, 20.434], [10.019, 6.799, 24.346], [4.772, 6.8, 24.368], [3.587, 10.345, 20.741], [4.977, 8.678, 20.331], [6.807, 7.74, 17.1], [2.337, 6.85, 19.176], [3.59, 5.052, 18.841], [10.166, 4.944, 20.215], [8.649, 3.299, 22.871], [9.916, 1.704, 20.235], [2.284, 1.55, 22.596], [10.06, 5.046, 22.393], [6.7, 9.452, 14.576], [2.287, 8.552, 22.598], [4.81, 5.053, 22.408], [0.844, 3.275, 20.519], [10.016, 10.304, 24.345], [7.531, 1.547, 22.593], [2.151, 6.888, 17.143], [4.187, 1.843, 16.605], [6.301, 6.246, 13.791], [8.759, 5.044, 18.708], [7.905, 4.157, 13.637], [8.83, 6.655, 13.365], [3.8, 1.587, 18.803], [5.426, 5.832, 16.016], [10.431, 0.997, 16.8], [6.96, 9.436, 16.322], [2.26, 8.668, 15.712], [0.75, 6.826, 12.379], [1.563, 2.567, 14.062], [5.322, 8.365, 13.067], [3.317, 10.522, 16.792], [9.054, 3.58, 15.032], [2.484, 2.924, 17.074], [7.913, 0.457, 10.538], [10.099, 9.04, 13.139], [9.087, 8.174, 18.622], [0.525, 7.261, 14.933], [8.813, 1.933, 18.483], [10.22, 3.332, 16.574], [0.6, 0.552, 13.028], [1.462, 4.883, 16.149], [8.822, 3.326, 20.781], [1.494, 8.804, 19.743], [1.053, 9.666, 17.448]]}, "run_times": ["melt and quench of 2 cells with the learned potential PET-MAD, 64 runs (170 atoms): 2,316 to 6,025 s each on 4 vCPUs (AMD EPYC, Intel Xeon).", "r²SCAN relaxation, 127 runs (170 atoms): 137 to 1,621 s each on 16 vCPUs (AMD EPYC, Intel Xeon).", "HSE06 single point, 4 runs (170 atoms): 528 to 2,302 s each on 16 vCPUs (AMD EPYC, Intel Xeon)."]}